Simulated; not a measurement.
{"property": "XPS core-level shifts at a defect", "host": "crystalline InGaZnO₄, with Ga and Zn ordered in rows", "formula": "InGaZnO4", "space_group": "P2/m", "defect": "Ga on a site of Zn next to a vacancy of In", "symbol": "Ga_Zn–v_In(-2)", "charge": -2, "series": ["Core-level shifts of the host's atoms around native defects in crystalline InGaZnO₄, with Ga and Zn ordered in rows"], "method": "Every value is calculated by DFT, and not measured, in the plane-wave PAW program VASP 6.6.1. The cell has 168 sites, on a lattice from r²SCAN in our DFT code, with one mean-value k-point, a cutoff of 410 eV, a finer grid for the density than usual and the PAW files Ga_d_GW, In_d, O and Zn. The start is the lowest state of this charge in an earlier search of many sites, shapes and spins, in r²SCAN and HSE06. Its relaxation is in the meta-GGA r²SCAN, as a closed shell. That state's bonds, charges and core levels are used to choose at most three atoms, within 5.5 Å of the defect. On that structure, r²SCAN, the screened hybrid HSE06 and the GGA PBEsol give each one's binding energy as the difference of two total energies (ΔSCF), without and with a whole core hole. Its electron leaves the cell, the valence electrons relax, and the atoms and the other core electrons are held. The hole has no spin, and there is no spin–orbit coupling. Such an energy holds a constant of the PAW file, so only its shift is given, from a reference in the same supercell. Our own code aligns each cell with the perfect one by its far atoms' core levels, and takes out the potential of a charged defect's images, as Kumagai and Oba's point charges (Phys. Rev. B 89, 195205) in the crystal's calculated static permittivity. Bader charges are from critic2, with the smooth valence density summed in the whole density's basins, so they can differ from all-electron ones. The warm-ups start from neutral atoms' density, which in a charged cell draws a harmless warning from VASP's mixer (BRMIX).", "definitions": "A positive shift is to a higher binding energy. It's that between two peaks of one sample, with one Fermi level, in the limit of few defects. A defect that moves the Fermi level also moves all the peaks together, which isn't counted. A charged defect's own potential is counted, with no screening by free carriers or by a nearby defect of the other sign. The initial-state part is from the Kohn–Sham core level in the ground state, and the screening part is the rest, which is negative where the electrons screen the hole better than at the reference. The final state is the one that an SCF with a closed shell reached, and there are no satellites, widths or intensities. Few atoms lie beside a dilute defect, so a shift doesn't show that its peak could be seen. A small v is a vacancy.", "lab_check": "This method missed its lab check, whose mark was a mean miss of 25%. On 36 shifts of a host's atom with one or two known bonds changed, r²SCAN's mean miss was 0.63 eV, or 56% of the measured shifts' mean size (59% in HSE06 and 52% in PBEsol). Of the 34 that were measured at 0.3 eV or more, it gave 33 the right sign and 1 almost no shift, but it gave the smaller shift of Si–H in silicon the wrong sign. All are lines of O, C, Si, Ge or As, so no metal's line was checked, and none was measured at a lone defect in a bulk crystal. They are of the same bond at a surface, at an interface or in a film, where its strain, screening and charge differ. Our shift was too large in 13 of the 14 where our defect was charged (mostly O–H), and too small in 15 of the 22 where it was neutral. On 6 shifts between two forms of a guest, mostly in heavily doped or implanted samples, r²SCAN's mean miss was 2.55 eV (89%), with every sign right. Most of that miss is from two shifts in SiO₂ between forms of opposite charge, which it made about 2.5 times too large.", "known_error": "In our tests in r²SCAN, a cell about twice as large moved 35 shifts at 16 charged defects by a mean 0.02 eV (1.5% of their mean size) and at most 0.08, and 12 shifts at 6 neutral ones by a mean 0.04 eV (6%) and at most 0.15, at a deep defect in silicon. A cutoff of 600 eV with harder PAW files for the light elements moved 20 shifts by a mean 0.01 eV (0.7%). Like atoms' core levels in the perfect cells differ by up to 0.04 eV, and mostly by under 0.01, so a shift of under 0.1 eV means little. Searching 61 defects again, with three times the random moves, found a lower state at 7 of their 183 stable charges (4%).", "lines": [{"line": "Ga 2p", "atom": "Ga1", "which": "part of the defect itself, on no site of Ga's own or sharing one", "neighbours_in_r²SCAN": "5 O at 1.82 to 2.35 Å", "Bader_charge_in_r²SCAN_e": 1.91, "against": "the line of Ga in the perfect crystal", "shift_eV": {"r²SCAN": -0.3, "HSE06": -0.29, "PBEsol": -0.32}, "agreement_between_methods": "The three methods agree on the sign. They span 0.03 eV, or 10% of their mean size.", "parts_in_r²SCAN_eV": {"initial_state": -0.3, "screening": 0.0}, "alignment_and_images_included_in_r²SCAN_eV": -0.64, "reference_sites_in_r²SCAN": [{"neighbours": "5 O at 1.88 to 2.15 Å", "Bader_charge_e": 1.93}]}, {"line": "O 1s", "atom": "O2", "which": "the O whose bonds the defect changes most, or one of several such, which is on or near a site of its own, 1.8 Å from the nearest part of the defect", "neighbours_in_r²SCAN": "1 Ga at 1.82 Å and 2 In at 2.11 Å", "Bader_charge_in_r²SCAN_e": -1.28, "against": "the line of O on the same kind of site in the perfect crystal", "shift_eV": {"r²SCAN": -0.89, "HSE06": -0.9, "PBEsol": -0.88}, "shift_from_the_mean_line_of_all_its_sites_eV": {"r²SCAN": -1.12, "HSE06": -1.13, "PBEsol": -1.12}, "agreement_between_methods": "The three methods agree on the sign. They span 0.02 eV, or 2% of their mean size.", "parts_in_r²SCAN_eV": {"initial_state": -1.13, "screening": 0.24}, "alignment_and_images_included_in_r²SCAN_eV": -0.64, "reference_sites_in_r²SCAN": [{"share": 0.25, "neighbours": "2 Ga at 1.88 to 2.15 Å and 2 Zn at 1.97 to 1.98 Å", "Bader_charge_e": -1.3, "shift_from_the_mean_eV": 0.07}, {"share": 0.25, "neighbours": "2 Ga at 1.89 to 1.90 Å and 2 Zn at 1.99 to 2.34 Å", "Bader_charge_e": -1.3, "shift_from_the_mean_eV": 0.27}, {"is_this_atom's": true, "share": 0.25, "neighbours": "1 Zn at 1.98 Å and 3 In at 2.15 to 2.17 Å", "Bader_charge_e": -1.28, "shift_from_the_mean_eV": -0.24}, {"share": 0.25, "neighbours": "1 Ga at 1.94 Å and 3 In at 2.21 to 2.23 Å", "Bader_charge_e": -1.3, "shift_from_the_mean_eV": -0.1}]}, {"line": "O 1s", "atom": "O7", "which": "of the O at and around the defect, the one with the largest initial-state shift, which is on or near a site of its own, 2.4 Å from the nearest part of the defect", "neighbours_in_r²SCAN": "1 Zn at 1.88 Å and 2 In at 2.06 Å", "Bader_charge_in_r²SCAN_e": -1.26, "against": "the line of O on the same kind of site in the perfect crystal", "shift_eV": {"r²SCAN": -1.58, "HSE06": -1.63, "PBEsol": -1.51}, "shift_from_the_mean_line_of_all_its_sites_eV": {"r²SCAN": -1.82, "HSE06": -1.87, "PBEsol": -1.75}, "agreement_between_methods": "The three methods agree on the sign. They span 0.12 eV, or 8% of their mean size.", "parts_in_r²SCAN_eV": {"initial_state": -1.71, "screening": 0.13}, "alignment_and_images_included_in_r²SCAN_eV": -0.6, "reference_sites_in_r²SCAN": [{"share": 0.25, "neighbours": "2 Ga at 1.88 to 2.15 Å and 2 Zn at 1.97 to 1.98 Å", "Bader_charge_e": -1.3, "shift_from_the_mean_eV": 0.07}, {"share": 0.25, "neighbours": "2 Ga at 1.89 to 1.90 Å and 2 Zn at 1.99 to 2.34 Å", "Bader_charge_e": -1.3, "shift_from_the_mean_eV": 0.27}, {"is_this_atom's": true, "share": 0.25, "neighbours": "1 Zn at 1.98 Å and 3 In at 2.15 to 2.17 Å", "Bader_charge_e": -1.28, "shift_from_the_mean_eV": -0.24}, {"share": 0.25, "neighbours": "1 Ga at 1.94 Å and 3 In at 2.21 to 2.23 Å", "Bader_charge_e": -1.3, "shift_from_the_mean_eV": -0.1}]}], "structure_in_r²SCAN": {"shape": "One Ga lies on a 5-fold site of Zn, with 5 O at 1.82 to 2.35 Å. A 6-fold site of In is empty, 3.52 Å from the Ga. The empty site of In is of kind 2 of 2, which has 6 O at 2.15 to 2.21 Å in the perfect crystal.", "largest_force_eV_per_Å": 0.03, "triplet_above_the_closed_shell_at_this_structure_and_k_point_eV": 2.54, "nearest_and_most_shifted_atoms": {"columns": "atom, x, y and z (Å from the defect's middle), Bader charge (e), and initial-state shift (eV; Ga 2p, In 3d and O 1s) from its own site in the perfect crystal, or for one of the defect's own atoms from its reference", "rows": ["Ga1 0.838 0.481 1.473 +1.91 -0.30", "O2 1.005 0.575 -0.335 -1.28 -1.13", "O3 0.877 2.330 1.894 -1.31 -0.01", "O4 2.462 -0.403 1.906 -1.31 +0.02", "O5 -0.788 -0.451 1.790 -1.30 -0.05", "O6 0.899 0.519 3.827 -1.31 -0.13", "O7 -2.688 -1.545 -2.572 -1.26 -1.71", "O8 -0.808 1.662 -2.684 -1.28 -1.44", "O9 -0.852 -2.620 -0.252 -1.28 -1.43", "O10 -2.701 0.571 -0.231 -1.28 -1.43", "O11 1.044 -1.531 -2.700 -1.28 -1.43", "In12 -2.427 2.267 -1.468 +1.94 -0.84", "In13 0.754 -3.235 -1.486 +1.94 -0.85", "In14 -2.469 -3.274 -1.474 +1.93 -0.96", "In15 -4.074 -0.499 -1.459 +1.94 -0.99", "In16 0.795 2.328 -1.486 +1.94 -0.84"]}, "primitive_cell_Å": ["6.6346 0.0248 0.0275", "-1.6479 2.8543 0.0000", "1.6985 0.9806 8.6074"], "supercell_matrix": [[-2, -3, 1], [0, 3, -1], [-1, -3, -1]], "nearest_image_Å": 13.2}, "run_times": ["r²SCAN relaxation in VASP, with core levels and a triplet's single point (167 atoms): 1,852 s on 16 vCPUs (Intel Xeon).", "r²SCAN relaxation of the perfect cell in VASP, with core levels (168 atoms): 1,183 s on 16 vCPUs (AMD EPYC).", "r²SCAN single point in VASP, and its Bader charges in critic2, 2 runs (167 to 168 atoms): 760 to 779 s each on 16 vCPUs (AMD EPYC, Intel Xeon).", "r²SCAN single points without a core hole and with each, in VASP, from a semilocal warm-up, 3 runs (167 to 168 atoms): 829 to 3,577 s each on 16 vCPUs (AMD EPYC, Intel Xeon).", "HSE06 single point without a core hole, in VASP, from a semilocal warm-up, 2 runs (167 to 168 atoms): 2,525 to 3,777 s each on 16 vCPUs (AMD EPYC).", "HSE06 single point with a core hole, in VASP, from a semilocal warm-up, 8 runs (167 to 168 atoms): 2,747 to 4,357 s each on 16 vCPUs (AMD EPYC, Intel Xeon).", "PBEsol single points without a core hole and with each, in VASP, from a semilocal warm-up, 3 runs (167 to 168 atoms): 487 to 3,202 s each on 16 vCPUs (AMD EPYC).", "PBEsol single point without a core hole, in VASP, from a semilocal warm-up (168 atoms): 293 s on 16 vCPUs (AMD EPYC)."]}